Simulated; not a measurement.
{"formula": "Hf4Ni3Pd", "space_group": "Pmm2", "property": "optical response and colour of a metal", "method": {"name": "r²SCAN", "program": "dft", "known_error": "In our tests on 21 metals, its reflectance near 633 nm missed the measured one by 4 percentage points in the median, but by 19 to 28 in copper, TiN and AuAl₂, and in an earlier test by 38 in VN."}, "notes": ["The spectrum is that of independent particles, without local fields or spin–orbit coupling. The free electrons' damping isn't calculated, but taken as 0.1 eV. The transitions between bands are smeared by 0.1 eV, and their lifetimes, which would smooth peaks and dips, are left out.", "A reflectance is a flat surface's at normal incidence, and the colour is that of its mirror reflection in daylight. They and ε are means over polarisations. The film is free-standing and has that mean ε, and the sunlight is AM1.5G. The sphere is far smaller than the wavelength, and a value for a range is a mean over photon energy.", "The lowest plasmon is taken as the first energy at which ε₁ rises through zero with an ε₂ under 2, or under 5 if that zero is sharp. The strongest peak of energy loss can lie far higher. Over 8 eV ε₁ often grazes zero, so the plasmon can be many eV wide, and another zero could have counted. Its energy hasn't been tested against measurement."], "structure": {"cell": {"a": 3.243, "b": 4.132, "c": 9.944}, "sites": [["Hf", "1a", 0, 0, 0], ["Hf", "1b", 0, 0.5, 0.2952], ["Hf", "1c", 0.5, 0, 0.5071], ["Hf", "1d", 0.5, 0.5, 0.7764], ["Ni", "1a", 0, 0, 0.7277], ["Ni", "1b", 0, 0.5, 0.5628], ["Ni", "1c", 0.5, 0, 0.2378], ["Pd", "1d", 0.5, 0.5, 0.062]], "relaxed_in": "r²SCAN", "starting_structure": "a calculated one from the Alexandria database"}, "values": {"unscreened_plasma_energy_of_free_electrons_eV": 3.53, "least_unscreened_plasma_energy_over_polarisations_eV": 3.29, "polarisation_of_plasmon_and_onset": "along a", "lowest_plasmon_eV": 14.8, "interband_onset_eV": null, "reflectance_percent": {"450 nm": 50, "550 nm": 51, "633 nm": 53, "650 nm": 53}, "permittivity_at_633_nm": {"ε1": -0.04, "ε2": 18}, "interband_ε2": {"0.5 eV": 61, "0.75 eV": 58, "1 eV": 47, "1.25 eV": 33, "1.5 eV": 27, "2 eV": 18, "3 eV": 12, "5 eV": 9.7}, "plasmonic_quality_−ε1/ε2_at_633_nm": 0.0, "colour_CIELAB": {"L*": 77, "a*": 0, "b*": 3, "C*": 3}, "sunlight_absorbed_by_an_opaque_piece_percent": 41, "daylight_through_a_10_nm_film_percent": 25, "width_of_hyperbolic_range_eV": 0.0, "absorption_of_a_small_sphere_in_water_um2_per_um3": {"400 to 700 nm": 16, "700 to 1350 nm": 5.1}, "mean_interband_ε2_from_800_to_2500_nm": 45}, "ground_state": {"method": "r²SCAN", "program": "dft", "energy_above_hull_meV_per_atom": 24, "magnetic_order": "none"}, "notes_on_the_results": {"notes": ["The free electrons' plasma energy is 3.53 eV (3.9 along a, 3.3 along b and 3.3 along c). The plasmon is given for light polarised along a, where the crystal conducts best. That polarisation's ε₁ first rises through zero at 3.69 eV, but with an ε₂ of 11 that is too damped to count as a plasmon. The lowest zero that is sharp, or has little loss, is the plasmon at 14.80 eV.", "For light polarised along a, the ε₂ of the transitions between bands is already over 1 at 0.3 eV, the lowest energy that is looked at, so no onset is given. A clear window, in which it stays under 1 just above the plasmon, is looked for only where the plasmon lies under 5 eV.", "At 633 nm, by axis, ε is −7.8 + 19i along a, 5.8 + 19i along b and 1.8 + 18i along c. Depending on the polarisation, it reflects 62% along a, 48% along b and 50% along c, a contrast of 14 points.", "The absorption of a small sphere of it in water has no strong, clear peak between 0.5 and 5 eV, but rises to 51 μm² per μm³ by 5 eV. The sphere's plasmon needs ε₁ near −3.5 and a small ε₂.", "From 1.70 eV to 3.54 eV, ε₁ is negative for one polarisation and positive for another, and that is the widest of several such stretches. But to count as hyperbolic it has to be larger in size than ε₂ in both, and no such range is 0.05 eV wide. Within that stretch it comes nearest at 1.92 eV, where ε is −8.4 + 20i along a, 5.9 + 17i along b and 1.4 + 17i along c."]}, "run_times": {"this_property": ["r²SCAN single point with independent-particle optics (8 atoms, 480 k-points, 240-point k-mesh for the optics, 171 bands, k·p interpolation between the k-points): 3.4 min on 4 vCPUs (AMD EPYC)."]}}